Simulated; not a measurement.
{"formula": "Sr14Fe14O39", "space_group": "P1", "property": "electric field gradients and quadrupole couplings", "method": {"name": "r²SCAN+U (U = 2.5 eV on Fe)", "program": "dft", "known_error": "In our tests on 74 crystals, none a known magnet or with a U, 83 quadrupole couplings lay typically 10% from the measured ones, but small ones can be far off, and in four salts with nearly degenerate d orbitals Fe's Mössbauer splittings were mostly 1.6 to 3 times too large."}, "notes": ["The gradients are for atoms at rest. Vzz is the tensor's principal value of largest size. A coupling is the size of eQVzz/h, for the isotope's tabulated quadrupole moment Q (Stone, IAEA, INDC(NDS)-0833, 2021). A site's number counts its element's sites in the structure's order.", "The gradients are those of the magnetic state, whose order, uneven filling of the orbitals or slight distortion can give a site a gradient or an asymmetry that the structure's symmetry forbids. Where it makes a site's atoms differ, the largest is given. An NQR line leaves out the hyperfine field of that order, which would split it.", "The remaining notes are on the crystal's structure and ground state.", "In our tests on oxides, the gap in r²SCAN with a U missed measured ones by 0.5 eV on average, and was about as often too wide as too narrow.", "r²SCAN+U can choose the wrong magnetic order, or give one to a crystal that really has none."], "caution": "Some of these results are doubtful; see the notes after them.", "structure": {"cell": {"a": 5.491, "b": 12.242, "c": 13.429, "alpha": 68.71, "beta": 90.4, "gamma": 77.2}, "sites": [["Sr", "1a", 0, 0, 0], ["Sr", "1a", 0.0091, 0.0119, 0.4952], ["Sr", "1a", 0.1455, 0.7279, 0.9184], ["Sr", "1a", 0.1544, 0.7141, 0.4182], ["Sr", "1a", 0.2867, 0.4343, 0.348], ["Sr", "1a", 0.2896, 0.4326, 0.8412], ["Sr", "1a", 0.418, 0.1529, 0.2799], ["Sr", "1a", 0.4294, 0.1493, 0.7761], ["Sr", "1a", 0.5656, 0.8612, 0.2003], ["Sr", "1a", 0.5742, 0.8639, 0.7045], ["Sr", "1a", 0.7075, 0.5787, 0.1371], ["Sr", "1a", 0.7185, 0.5753, 0.6301], ["Sr", "1a", 0.8593, 0.2993, 0.5537], ["Sr", "1a", 0.8475, 0.2844, 0.0662], ["Fe", "1a", 0.0079, 0.9972, 0.7388], ["Fe", "1a", 0.0118, 0.0113, 0.237], ["Fe", "1a", 0.1401, 0.7182, 0.6675], ["Fe", "1a", 0.138, 0.7186, 0.1684], ["Fe", "1a", 0.2896, 0.4362, 0.5949], ["Fe", "1a", 0.3031, 0.427, 0.1019], ["Fe", "1a", 0.422, 0.1481, 0.0254], ["Fe", "1a", 0.4372, 0.1533, 0.5266], ["Fe", "1a", 0.5595, 0.8577, 0.4619], ["Fe", "1a", 0.5764, 0.8663, 0.9556], ["Fe", "1a", 0.6904, 0.5837, 0.877], ["Fe", "1a", 0.7188, 0.5781, 0.3808], ["Fe", "1a", 0.8529, 0.3003, 0.8177], ["Fe", "1a", 0.855, 0.2915, 0.3145], ["O", "1a", 0.0573, 0.8684, 0.2156], ["O", "1a", 0.0636, 0.3624, 0.1894], ["O", "1a", 0.0588, 0.8605, 0.701], ["O", "1a", 0.0505, 0.346, 0.7097], ["O", "1a", 0.1322, 0.2025, 0.9075], ["O", "1a", 0.1572, 0.2211, 0.4155], ["O", "1a", 0.1857, 0.5716, 0.1182], ["O", "1a", 0.2007, 0.5672, 0.638], ["O", "1a", 0.207, 0.0806, 0.6397], ["O", "1a", 0.2058, 0.0875, 0.1313], ["O", "1a", 0.2858, 0.9392, 0.8427], ["O", "1a", 0.2874, 0.9387, 0.351], ["O", "1a", 0.3303, 0.31, 0.041], ["O", "1a", 0.3683, 0.779, 0.5674], ["O", "1a", 0.3447, 0.7894, 0.0642], ["O", "1a", 0.3587, 0.299, 0.5627], ["O", "1a", 0.4093, 0.6425, 0.7785], ["O", "1a", 0.424, 0.6487, 0.2685], ["O", "1a", 0.5127, 0.5085, 0.9936], ["O", "1a", 0.5083, 0.5161, 0.4901], ["O", "1a", 0.5014, 0.0021, 0.9959], ["O", "1a", 0.5221, -0.0009, 0.4927], ["O", "1a", 0.5726, 0.354, 0.2084], ["O", "1a", 0.5731, 0.36, 0.7129], ["O", "1a", 0.6576, 0.2185, 0.4256], ["O", "1a", 0.6553, 0.7404, 0.4034], ["O", "1a", 0.656, 0.215, 0.9148], ["O", "1a", 0.6663, 0.7142, 0.9218], ["O", "1a", 0.706, 0.0731, 0.1486], ["O", "1a", 0.7258, 0.0888, 0.6461], ["O", "1a", 0.7911, 0.4373, 0.345], ["O", "1a", 0.8036, 0.9479, 0.8493], ["O", "1a", 0.8218, 0.432, 0.869], ["O", "1a", 0.8649, 0.7968, 0.5452], ["O", "1a", 0.8604, 0.7903, 0.0672], ["O", "1a", 0.9152, 0.1309, 0.2889], ["O", "1a", 0.9435, 0.6479, 0.2729], ["O", "1a", 0.9115, 0.646, 0.7801], ["O", "1a", 1.0071, 0.5084, 0.4918]], "relaxed_in": "r²SCAN+U (U = 2.5 eV on Fe)", "starting_structure": "a calculated one from the Materials Project"}, "values": {"sites": {"Sr1": {"Vzz_1e21_V_per_m2": -3.87, "asymmetry": 0.88, "isotope": "87Sr", "quadrupole_coupling_size_MHz": 28.6, "highest_NQR_line_MHz": 4.45}, "Sr2": {"Vzz_1e21_V_per_m2": -3.62, "asymmetry": 0.53, "isotope": "87Sr", "quadrupole_coupling_size_MHz": 26.7, "highest_NQR_line_MHz": 4.34}, "Sr3": {"Vzz_1e21_V_per_m2": 2.88, "asymmetry": 0.97, "isotope": "87Sr", "quadrupole_coupling_size_MHz": 21.2, "highest_NQR_line_MHz": 3.26}, "Sr4": {"Vzz_1e21_V_per_m2": 1.4, "asymmetry": 0.91, "isotope": "87Sr", "quadrupole_coupling_size_MHz": 10.3, "highest_NQR_line_MHz": 1.6}, "Sr5": {"Vzz_1e21_V_per_m2": 2.99, "asymmetry": 0.17, "isotope": "87Sr", "quadrupole_coupling_size_MHz": 22.0, "highest_NQR_line_MHz": 3.66}, "Sr6": {"Vzz_1e21_V_per_m2": -5.85, "asymmetry": 0.4, "isotope": "87Sr", "quadrupole_coupling_size_MHz": 43.1, "highest_NQR_line_MHz": 7.1}, "Sr7": {"Vzz_1e21_V_per_m2": 4.45, "asymmetry": 0.33, "isotope": "87Sr", "quadrupole_coupling_size_MHz": 32.8, "highest_NQR_line_MHz": 5.42}, "Sr8": {"Vzz_1e21_V_per_m2": 6.21, "asymmetry": 0.77, "isotope": "87Sr", "quadrupole_coupling_size_MHz": 45.8, "highest_NQR_line_MHz": 7.26}, "Sr9": {"Vzz_1e21_V_per_m2": -4.49, "asymmetry": 0.23, "isotope": "87Sr", "quadrupole_coupling_size_MHz": 33.1, "highest_NQR_line_MHz": 5.5}, "Sr10": {"Vzz_1e21_V_per_m2": 1.7, "asymmetry": 0.84, "isotope": "87Sr", "quadrupole_coupling_size_MHz": 12.6, "highest_NQR_line_MHz": 1.97}, "Sr11": {"Vzz_1e21_V_per_m2": -1.77, "asymmetry": 0.41, "isotope": "87Sr", "quadrupole_coupling_size_MHz": 13.1, "highest_NQR_line_MHz": 2.15}, "Sr12": {"Vzz_1e21_V_per_m2": 4.51, "asymmetry": 0.21, "isotope": "87Sr", "quadrupole_coupling_size_MHz": 33.3, "highest_NQR_line_MHz": 5.53}, "Sr13": {"Vzz_1e21_V_per_m2": -3.99, "asymmetry": 0.27, "isotope": "87Sr", "quadrupole_coupling_size_MHz": 29.4, "highest_NQR_line_MHz": 4.88}, "Sr14": {"Vzz_1e21_V_per_m2": -2.19, "asymmetry": 0.62, "isotope": "87Sr", "quadrupole_coupling_size_MHz": 16.2, "highest_NQR_line_MHz": 2.61}, "Fe1": {"Vzz_1e21_V_per_m2": 1.9, "asymmetry": 0.53}, "Fe2": {"Vzz_1e21_V_per_m2": -4.69, "asymmetry": 0.35}, "Fe3": {"Vzz_1e21_V_per_m2": 1.37, "asymmetry": 0.65}, "Fe4": {"Vzz_1e21_V_per_m2": 5.29, "asymmetry": 0.09}, "Fe5": {"Vzz_1e21_V_per_m2": -4.81, "asymmetry": 0.59}, "Fe6": {"Vzz_1e21_V_per_m2": -4.35, "asymmetry": 0.66}, "Fe7": {"Vzz_1e21_V_per_m2": 5.0, "asymmetry": 0.29}, "Fe8": {"Vzz_1e21_V_per_m2": 2.1, "asymmetry": 0.57}, "Fe9": {"Vzz_1e21_V_per_m2": -1.76, "asymmetry": 0.56}, "Fe10": {"Vzz_1e21_V_per_m2": 3.0, "asymmetry": 0.97}, "Fe11": {"Vzz_1e21_V_per_m2": -1.72, "asymmetry": 0.67}, "Fe12": {"Vzz_1e21_V_per_m2": 4.41, "asymmetry": 0.44}, "Fe13": {"Vzz_1e21_V_per_m2": 3.88, "asymmetry": 0.6}, "Fe14": {"Vzz_1e21_V_per_m2": -2.74, "asymmetry": 0.72}, "O1": {"Vzz_1e21_V_per_m2": 9.18, "asymmetry": 0.41, "Vzz_axis": "towards a neighbouring Fe", "isotope": "17O", "quadrupole_coupling_size_MHz": 5.68, "highest_NQR_line_MHz": 1.65}, "O2": {"Vzz_1e21_V_per_m2": 12.4, "asymmetry": 0.24, "Vzz_axis": "towards a neighbouring Fe", "isotope": "17O", "quadrupole_coupling_size_MHz": 7.67, "highest_NQR_line_MHz": 2.28}, "O3": {"Vzz_1e21_V_per_m2": 7.74, "asymmetry": 0.05, "Vzz_axis": "towards a neighbouring Fe", "isotope": "17O", "quadrupole_coupling_size_MHz": 4.79, "highest_NQR_line_MHz": 1.44}, "O4": {"Vzz_1e21_V_per_m2": 9.0, "asymmetry": 0.57, "Vzz_axis": "towards a neighbouring Fe", "isotope": "17O", "quadrupole_coupling_size_MHz": 5.57, "highest_NQR_line_MHz": 1.58}, "O5": {"Vzz_1e21_V_per_m2": 9.18, "asymmetry": 0.59, "Vzz_axis": "towards a neighbouring Fe", "isotope": "17O", "quadrupole_coupling_size_MHz": 5.68, "highest_NQR_line_MHz": 1.61}, "O6": {"Vzz_1e21_V_per_m2": 7.67, "asymmetry": 0.05, "Vzz_axis": "towards a neighbouring Fe", "isotope": "17O", "quadrupole_coupling_size_MHz": 4.75, "highest_NQR_line_MHz": 1.42}, "O7": {"Vzz_1e21_V_per_m2": 10.5, "asymmetry": 0.42, "Vzz_axis": "towards a neighbouring Fe", "isotope": "17O", "quadrupole_coupling_size_MHz": 6.51, "highest_NQR_line_MHz": 1.89}, "O8": {"Vzz_1e21_V_per_m2": 11.6, "asymmetry": 0.07, "Vzz_axis": "towards a neighbouring Fe", "isotope": "17O", "quadrupole_coupling_size_MHz": 7.21, "highest_NQR_line_MHz": 2.16}, "O9": {"Vzz_1e21_V_per_m2": 11.2, "asymmetry": 0.35, "Vzz_axis": "towards a neighbouring Fe", "isotope": "17O", "quadrupole_coupling_size_MHz": 6.91, "highest_NQR_line_MHz": 2.03}, "O10": {"Vzz_1e21_V_per_m2": 7.77, "asymmetry": 0.05, "Vzz_axis": "towards a neighbouring Fe", "isotope": "17O", "quadrupole_coupling_size_MHz": 4.81, "highest_NQR_line_MHz": 1.44}, "O11": {"Vzz_1e21_V_per_m2": 10.5, "asymmetry": 0.31, "Vzz_axis": "towards a neighbouring Fe", "isotope": "17O", "quadrupole_coupling_size_MHz": 6.53, "highest_NQR_line_MHz": 1.92}, "O12": {"Vzz_1e21_V_per_m2": 10.8, "asymmetry": 0.57, "Vzz_axis": "towards a neighbouring Fe", "isotope": "17O", "quadrupole_coupling_size_MHz": 6.7, "highest_NQR_line_MHz": 1.9}, "O13": {"Vzz_1e21_V_per_m2": 7.43, "asymmetry": 0.6, "Vzz_axis": "towards a neighbouring Fe", "isotope": "17O", "quadrupole_coupling_size_MHz": 4.6, "highest_NQR_line_MHz": 1.3}, "O14": {"Vzz_1e21_V_per_m2": 7.86, "asymmetry": 0.08, "Vzz_axis": "towards a neighbouring Fe", "isotope": "17O", "quadrupole_coupling_size_MHz": 4.87, "highest_NQR_line_MHz": 1.46}, "O15": {"Vzz_1e21_V_per_m2": 11.4, "asymmetry": 0.19, "Vzz_axis": "towards a neighbouring Fe", "isotope": "17O", "quadrupole_coupling_size_MHz": 7.03, "highest_NQR_line_MHz": 2.09}, "O16": {"Vzz_1e21_V_per_m2": 7.98, "asymmetry": 0.06, "Vzz_axis": "towards a neighbouring Fe", "isotope": "17O", "quadrupole_coupling_size_MHz": 4.94, "highest_NQR_line_MHz": 1.48}, "O17": {"Vzz_1e21_V_per_m2": 7.68, "asymmetry": 0.23, "Vzz_axis": "towards a neighbouring Fe", "isotope": "17O", "quadrupole_coupling_size_MHz": 4.75, "highest_NQR_line_MHz": 1.41}, "O18": {"Vzz_1e21_V_per_m2": 11.8, "asymmetry": 0.21, "Vzz_axis": "towards a neighbouring Fe", "isotope": "17O", "quadrupole_coupling_size_MHz": 7.32, "highest_NQR_line_MHz": 2.18}, "O19": {"Vzz_1e21_V_per_m2": 11.2, "asymmetry": 0.48, "Vzz_axis": "towards a neighbouring Fe", "isotope": "17O", "quadrupole_coupling_size_MHz": 6.91, "highest_NQR_line_MHz": 1.99}, "O20": {"Vzz_1e21_V_per_m2": 7.8, "asymmetry": 0.04, "Vzz_axis": "towards a neighbouring Fe", "isotope": "17O", "quadrupole_coupling_size_MHz": 4.83, "highest_NQR_line_MHz": 1.45}, "O21": {"Vzz_1e21_V_per_m2": 6.77, "asymmetry": 0.04, "Vzz_axis": "towards a neighbouring Fe", "isotope": "17O", "quadrupole_coupling_size_MHz": 4.19, "highest_NQR_line_MHz": 1.26}, "O22": {"Vzz_1e21_V_per_m2": 9.77, "asymmetry": 0.37, "Vzz_axis": "towards a neighbouring Fe", "isotope": "17O", "quadrupole_coupling_size_MHz": 6.05, "highest_NQR_line_MHz": 1.77}, "O23": {"Vzz_1e21_V_per_m2": 7.35, "asymmetry": 0.09, "Vzz_axis": "towards a neighbouring Fe", "isotope": "17O", "quadrupole_coupling_size_MHz": 4.55, "highest_NQR_line_MHz": 1.36}, "O24": {"Vzz_1e21_V_per_m2": 10.9, "asymmetry": 0.33, "Vzz_axis": "towards a neighbouring Fe", "isotope": "17O", "quadrupole_coupling_size_MHz": 6.73, "highest_NQR_line_MHz": 1.98}, "O25": {"Vzz_1e21_V_per_m2": 7.26, "asymmetry": 0.06, "Vzz_axis": "towards a neighbouring Fe", "isotope": "17O", "quadrupole_coupling_size_MHz": 4.49, "highest_NQR_line_MHz": 1.35}, "O26": {"Vzz_1e21_V_per_m2": 9.76, "asymmetry": 0.44, "Vzz_axis": "towards a neighbouring Fe", "isotope": "17O", "quadrupole_coupling_size_MHz": 6.04, "highest_NQR_line_MHz": 1.75}, "O27": {"Vzz_1e21_V_per_m2": 9.74, "asymmetry": 0.33, "Vzz_axis": "towards a neighbouring Fe", "isotope": "17O", "quadrupole_coupling_size_MHz": 6.03, "highest_NQR_line_MHz": 1.77}, "O28": {"Vzz_1e21_V_per_m2": 10.7, "asymmetry": 0.3, "Vzz_axis": "towards a neighbouring Fe", "isotope": "17O", "quadrupole_coupling_size_MHz": 6.6, "highest_NQR_line_MHz": 1.95}, "O29": {"Vzz_1e21_V_per_m2": 11.1, "asymmetry": 0.35, "Vzz_axis": "towards a neighbouring Fe", "isotope": "17O", "quadrupole_coupling_size_MHz": 6.85, "highest_NQR_line_MHz": 2.01}, "O30": {"Vzz_1e21_V_per_m2": 8.6, "asymmetry": 0.61, "Vzz_axis": "towards a neighbouring Fe", "isotope": "17O", "quadrupole_coupling_size_MHz": 5.32, "highest_NQR_line_MHz": 1.5}, "O31": {"Vzz_1e21_V_per_m2": 6.75, "asymmetry": 0.05, "Vzz_axis": "towards a neighbouring Fe", "isotope": "17O", "quadrupole_coupling_size_MHz": 4.18, "highest_NQR_line_MHz": 1.25}, "O32": {"Vzz_1e21_V_per_m2": 8.49, "asymmetry": 0.53, "Vzz_axis": "towards a neighbouring Fe", "isotope": "17O", "quadrupole_coupling_size_MHz": 5.26, "highest_NQR_line_MHz": 1.5}, "O33": {"Vzz_1e21_V_per_m2": 8.3, "asymmetry": 0.57, "Vzz_axis": "towards a neighbouring Fe", "isotope": "17O", "quadrupole_coupling_size_MHz": 5.14, "highest_NQR_line_MHz": 1.46}, "O34": {"Vzz_1e21_V_per_m2": 11.3, "asymmetry": 0.42, "Vzz_axis": "towards a neighbouring Fe", "isotope": "17O", "quadrupole_coupling_size_MHz": 7.02, "highest_NQR_line_MHz": 2.04}, "O35": {"Vzz_1e21_V_per_m2": 8.93, "asymmetry": 0.1, "Vzz_axis": "towards a neighbouring Fe", "isotope": "17O", "quadrupole_coupling_size_MHz": 5.53, "highest_NQR_line_MHz": 1.65}, "O36": {"Vzz_1e21_V_per_m2": 9.45, "asymmetry": 0.54, "Vzz_axis": "towards a neighbouring Fe", "isotope": "17O", "quadrupole_coupling_size_MHz": 5.85, "highest_NQR_line_MHz": 1.67}, "O37": {"Vzz_1e21_V_per_m2": 9.35, "asymmetry": 0.12, "Vzz_axis": "towards a neighbouring Fe", "isotope": "17O", "quadrupole_coupling_size_MHz": 5.79, "highest_NQR_line_MHz": 1.73}, "O38": {"Vzz_1e21_V_per_m2": 11.7, "asymmetry": 0.34, "Vzz_axis": "towards a neighbouring Fe", "isotope": "17O", "quadrupole_coupling_size_MHz": 7.27, "highest_NQR_line_MHz": 2.13}, "O39": {"Vzz_1e21_V_per_m2": 12.6, "asymmetry": 0.12, "Vzz_axis": "towards a neighbouring Fe", "isotope": "17O", "quadrupole_coupling_size_MHz": 7.77, "highest_NQR_line_MHz": 2.33}}}, "ground_state": {"method": "r²SCAN+U", "program": "dft", "energy_above_hull_meV_per_atom": 18, "magnetic_order": "antiferromagnetic"}, "notes_on_the_results": {"notes": ["By Löwdin's projections, O18's p orbital along the axis of Vzz holds 1.50 electrons, and the two across it 1.76 each on average; O2's p orbital along the axis of Vzz holds 1.49 electrons, and the two across it 1.76 each on average; O39's p orbital along the axis of Vzz holds 1.49 electrons, and the two across it 1.76 each on average. These counts move charge from anions to cations, so they compare only between sites with like neighbours, and to about 0.03 electron. In our tests such counts followed large changes of a gradient, but not always those of about 10%.", "Where the asymmetry is near 1, Vzz's sign and axis say little.", "The remaining notes are on the crystal's structure and ground state.", "The electrons with a U may settle in several states, and this is the lowest that a search found in this cell."]}, "run_times": {"this_property": ["r²SCAN+U single point with electric field gradients (134 atoms, 36 k-points, spin-polarised): 23 min on 32 vCPUs (Intel Xeon).", "r²SCAN+U single point (134 atoms, 36 k-points, spin-polarised): 37 min on 32 vCPUs (Intel Xeon).", "Together these used 32 vCPU-hours."]}}